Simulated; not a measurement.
{"formula": "Cu8O7", "space_group": "Cm", "property": "band gap", "method": {"name": "HSE06, without phonons or spin–orbit coupling", "program": "dft", "known_error": "In our tests on nine magnetic oxides of copper, HSE06's gap was always wider than the measured one, by 1.4 eV on average."}, "notes": ["The least direct gap is taken within one spin.", "HSE06's band edges were sought on its k-mesh, at points where the ground state's bands lie at or near their edges, and where its own levels pointed to a narrower gap. So a place that symmetry doesn't fix is usually taken from those bands, and is only rough.", "Coordinates of k are in the reciprocal axes of the conventional cell.", "The remaining notes are on the crystal's structure and ground state.", "r²SCAN binds monovalent Cu in oxides too weakly against divalent Cu and the metal, by about 0.1 eV for each Cu atom in our test against measurement. So it makes Cu₂O unstable against CuO and Cu, though the real one is stable.", "Without a U, r²SCAN can turn an insulating oxide or halide with moments into a metal.", "r²SCAN can give a metal moments that are too large, or that the real one lacks, and can choose the wrong order."], "caution": "The crystal's structure or ground state is in some doubt; see the notes after the results.", "values": {"band_gap_eV": 0.32, "gap_type": "indirect", "valence_top_at": "zone-boundary point k = (1, 0, 0)", "conduction_bottom_at": "near k = (1, 0.2, −0.4)", "least_direct_gap_eV": 0.48, "least_direct_gap_at": "near k = (1, 0.15, 0)", "sizes_of_the_largest_moments_within_atomic_spheres_μB": {"Cu": 0.71, "O": 0.4}}, "structure": {"cell": {"a": 11.775, "b": 5.762, "c": 5.724, "beta": 120.57}, "sites": [["Cu", "2a", 0, 0, 0], ["Cu", "2a", 0.2394, 0, 0.4792], ["Cu", "2a", 0.4833, 0, 0.0041], ["Cu", "2a", 0.7452, 0, 0.5123], ["Cu", "4b", 0.2365, 0.2459, 0.0183], ["Cu", "4b", 0.4941, 0.25, 0.5019], ["O", "2a", 0.0627, 0, 0.369], ["O", "2a", 0.2993, 0, 0.9114], ["O", "2a", 0.4199, 0, 0.6184], ["O", "2a", 0.5601, 0, 0.3906], ["O", "2a", 0.6704, 0, 0.1207], ["O", "2a", 0.8089, 0, 0.8906], ["O", "2a", 0.932, 0, 0.6249]], "relaxed_in": "r²SCAN", "starting_structure": "a calculated one from the Materials Project"}, "ground_state": {"method": "r²SCAN", "program": "dft", "energy_above_hull_meV_per_atom": 76, "band_gap_eV": 0.0, "magnetic_order": "ferrimagnetic", "kind_of_order_is_decided_in_this_method": false}, "notes_on_the_results": {"notes": ["Both edges belong to the spin of the negative moments.", "The remaining notes are on the crystal's structure and ground state.", "The magnetic order is undecided, since the lowest states are too close to rank with confidence."]}, "run_times": {"this_property": ["HSE06 single point with band energies, 4 runs (15 atoms, 5×5×5 k-mesh, spin-polarised): from 3.3 min (bands at 7 k-points) to 3.9 min (bands at 8 k-points) on 16 vCPUs (AMD EPYC), summing to 14 min.", "PBEsol+U single point, 2 runs (15 atoms, 16 k-points, spin-polarised): 10 s each on 4 vCPUs (AMD EPYC).", "PBEsol+U search for the lowest filling of the orbitals (15 atoms, 16 k-points, spin-polarised, light settings): 13 s on 4 vCPUs (AMD EPYC).", "HSE06 single point with band energies (15 atoms, 5×5×5 k-mesh, bands at 11 k-points, spin-polarised): 27 min on 16 vCPUs (Intel Xeon).", "Together these used 11 vCPU-hours."]}}